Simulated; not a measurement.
{"series": "H that leaves one passivated site, to end in a nearby bond (at H106, a dangling bond on Si, backed by two Si and one Ge (a centre of the Pb family)) in a stack of SiO₂ on strained Si₀.₇₅Ge₀.₂₅(001), by the charge", "what_changes": "the charge", "about": "These values are gathered from the members' own records, and the series may have further members that aren't given here. A pair of members is compared in the methods that have both. The methods disagree on it if two put it in opposite orders, each by more than any stated margin, and it's otherwise too close to tell if one is within that margin. Signs are counted likewise. A percentage is null where the mean size is within the margin. Agreement between methods doesn't show that they're right.", "quantities": [{"quantity": "the reverse barrier, in eV", "methods_and_checks": [{"for": ["−1", "+1"], "about": "Plane-wave PAW DFT, with waves that fade out about a cutoff of 510 eV and end at 561, the one k-point (¼, ¼, ¼) and 0.01 eV of Gaussian smearing. A learned potential proposed each route, and r²SCAN and HSE06 each relaxed its ends and its elastic band, unless a member's note says otherwise. The other hybrids are single points on HSE06's path, and the other functionals on r²SCAN's. Each member has its own lowest route, so the partner atoms can differ, as well as what the series changes. A route has a start and an end. Each is this route's own local minimum, with the reactants or the products side by side, and their lowest form can lie well under it. Against 10 measured activation energies of H₂'s reaction with dangling bonds and of the H's loss, with zero-point terms, HSE06 was 0.35 eV off on average (16% of their size). That missed our marks, but beat predicting no change between like cases. The others' mean misses were: HISS 0.36 eV (17%), r²SCAN 0.39 eV (18%). At the Si and Ge of a channel, its barriers counted from H₂ in the gas were on average 0.33 eV too low (21%), and its energies to free an H atom 0.48 eV too high (18%). Some of the measured barriers count from H₂ dissolved in the oxide, which could move that first error by 0.1 eV (6%) either way. Those are all in Si, SiGe, SiC or SiO₂, and no other material's, passivant's or step's energy was checked. On SiO₂ on strained Si₀.₇₅Ge₀.₂₅(001): The disorder of so small a cell leaves a built-in field of about 0.5 V/nm in the film, in HSE06, which shifts its levels with depth. The alloy's order has two planes of pure Si and two of half Ge in turn, which a trend with depth will follow. The three planes beside interface 2 have no Ge."}, {"for": ["no added charge"], "about": "Plane-wave PAW DFT, with waves that fade out about a cutoff of 510 eV and end at 561, the one k-point (¼, ¼, ¼) and 0.01 eV of Gaussian smearing. A learned potential proposed each route, and r²SCAN and HSE06 each relaxed its ends and its elastic band, unless a member's note says otherwise. The other hybrids are single points on HSE06's path, and the other functionals on r²SCAN's. Each member has its own lowest route, so the partner atoms can differ, as well as what the series changes. A route has a start and an end. Each is this route's own local minimum, with the reactants or the products side by side, and their lowest form can lie well under it. Against 10 measured activation energies of H₂'s reaction with dangling bonds and of the H's loss, with zero-point terms, HSE06 was 0.35 eV off on average (16% of their size). That missed our marks, but beat predicting no change between like cases. The others' mean misses were: HISS 0.36 eV (17%), r²SCAN 0.39 eV (18%). At the Si and Ge of a channel, its barriers counted from H₂ in the gas were on average 0.33 eV too low (21%), and its energies to free an H atom 0.48 eV too high (18%). Some of the measured barriers count from H₂ dissolved in the oxide, which could move that first error by 0.1 eV (6%) either way. Those are all in Si, SiGe, SiC or SiO₂, and no other material's, passivant's or step's energy was checked. On SiO₂ on strained Si₀.₇₅Ge₀.₂₅(001): The disorder of so small a cell leaves a built-in field of about 0.5 V/nm in the film, in HSE06, which shifts its levels with depth. The alloy's order has two planes of pure Si and two of half Ge in turn, which a trend with depth will follow. The three planes beside interface 2 have no Ge."}], "members": [{"member": "−1", "note": "It breaks Si100–H209. It forms Si92–H209. In HSE06 and r²SCAN H209 ends on Si92 alone, and not midway in a bond. In r²SCAN another route's end, with the products placed otherwise, lies 0.56 eV under this one's, so the barrier from there is that much higher.", "HSE06": 0.04, "HISS": 0.04, "r²SCAN": 0.05}, {"member": "no added charge", "note": "It breaks Si92–Si99 and Si100–H209. It forms Si92–H209 and Si99–H209. In HSE06 the path passes a well of at least 0.43 eV, so it is more than one step, and only one of its tops was climbed. In r²SCAN the path passes a well of at least 0.40 eV, so it is more than one step, and only one of its tops was climbed. In r²SCAN another route's end, with the products placed otherwise, lies 0.17 eV under this one's, so the barrier from there is that much higher.", "HSE06": 0.56, "HISS": 0.67, "r²SCAN": 0.55, "RPBE": 0.48}, {"member": "+1", "note": "It breaks Si92–Si99 and Si100–H209. It forms Si92–H209 and Si99–H209. In HSE06 the path from the end has to climb at least 1.50 eV out of a well past the top, which is more than its barrier. So no rate is given that way. In HSE06 the path passes a well of at least 1.50 eV, so it is more than one step, and only one of its tops was climbed. In r²SCAN the path passes a well of at least 2.03 eV, which may come from a detour of the band, and only one of its tops was climbed. In r²SCAN another route's end, with the products placed otherwise, lies 0.12 eV under this one's, so the barrier from there is that much higher.", "HSE06": 0.68, "HISS": 0.81, "r²SCAN": 0.64}], "agreement": {"margin": 0.05, "all methods": {"on_each_member's_sign": {"agree": 2, "disagree": 0, "too_close_to_tell": 1}, "on_each_pair's_order": {"agree": 3, "disagree": 0}}, "HISS against HSE06": {"on_each_member's_sign": {"agree": 2, "disagree": 0, "too_close_to_tell": 1}, "on_each_pair's_order": {"agree": 3, "disagree": 0}, "mean_difference": 0.08, "mean_absolute_difference_as_percent_of_the_mean_size": 18.8, "mean_absolute_difference_in_changes_between_members_as_percent_of_their_mean_size": 20.3}, "r²SCAN against HSE06": {"on_each_member's_sign": {"agree": 2, "disagree": 0, "too_close_to_tell": 1}, "on_each_pair's_order": {"agree": 3, "disagree": 0}, "mean_difference": -0.0133, "mean_absolute_difference_as_percent_of_the_mean_size": 4.7, "mean_absolute_difference_in_changes_between_members_as_percent_of_their_mean_size": 7.8}}}, {"quantity": "the top's height over the separated reactants, with the site neutral, any molecule in the gas and any carrier at the band edge of Si₀.₇₅Ge₀.₂₅, in eV", "methods_and_checks": [{"for": ["−1", "+1"], "about": "Plane-wave PAW DFT, with waves that fade out about a cutoff of 510 eV and end at 561, the one k-point (¼, ¼, ¼) and 0.01 eV of Gaussian smearing. A learned potential proposed each route, and r²SCAN and HSE06 each relaxed its ends and its elastic band, unless a member's note says otherwise. The other hybrids are single points on HSE06's path, and the other functionals on r²SCAN's. Each member has its own lowest route, so the partner atoms can differ, as well as what the series changes. A route has a start and an end. Each is this route's own local minimum, with the reactants or the products side by side, and their lowest form can lie well under it. Against 10 measured activation energies of H₂'s reaction with dangling bonds and of the H's loss, with zero-point terms, HSE06 was 0.35 eV off on average (16% of their size). That missed our marks, but beat predicting no change between like cases. The others' mean misses were: HISS 0.36 eV (17%), r²SCAN 0.39 eV (18%). At the Si and Ge of a channel, its barriers counted from H₂ in the gas were on average 0.33 eV too low (21%), and its energies to free an H atom 0.48 eV too high (18%). Some of the measured barriers count from H₂ dissolved in the oxide, which could move that first error by 0.1 eV (6%) either way. Those are all in Si, SiGe, SiC or SiO₂, and no other material's, passivant's or step's energy was checked. On SiO₂ on strained Si₀.₇₅Ge₀.₂₅(001): The disorder of so small a cell leaves a built-in field of about 0.5 V/nm in the film, in HSE06, which shifts its levels with depth. The alloy's order has two planes of pure Si and two of half Ge in turn, which a trend with depth will follow. The three planes beside interface 2 have no Ge."}, {"for": ["no added charge"], "about": "Plane-wave PAW DFT, with waves that fade out about a cutoff of 510 eV and end at 561, the one k-point (¼, ¼, ¼) and 0.01 eV of Gaussian smearing. A learned potential proposed each route, and r²SCAN and HSE06 each relaxed its ends and its elastic band, unless a member's note says otherwise. The other hybrids are single points on HSE06's path, and the other functionals on r²SCAN's. Each member has its own lowest route, so the partner atoms can differ, as well as what the series changes. A route has a start and an end. Each is this route's own local minimum, with the reactants or the products side by side, and their lowest form can lie well under it. Against 10 measured activation energies of H₂'s reaction with dangling bonds and of the H's loss, with zero-point terms, HSE06 was 0.35 eV off on average (16% of their size). That missed our marks, but beat predicting no change between like cases. The others' mean misses were: HISS 0.36 eV (17%), r²SCAN 0.39 eV (18%). At the Si and Ge of a channel, its barriers counted from H₂ in the gas were on average 0.33 eV too low (21%), and its energies to free an H atom 0.48 eV too high (18%). Some of the measured barriers count from H₂ dissolved in the oxide, which could move that first error by 0.1 eV (6%) either way. Those are all in Si, SiGe, SiC or SiO₂, and no other material's, passivant's or step's energy was checked. On SiO₂ on strained Si₀.₇₅Ge₀.₂₅(001): The disorder of so small a cell leaves a built-in field of about 0.5 V/nm in the film, in HSE06, which shifts its levels with depth. The alloy's order has two planes of pure Si and two of half Ge in turn, which a trend with depth will follow. The three planes beside interface 2 have no Ge."}], "members": [{"member": "−1", "note": "It breaks Si100–H209. It forms Si92–H209. In HSE06 and r²SCAN H209 ends on Si92 alone, and not midway in a bond. In r²SCAN another route's end, with the products placed otherwise, lies 0.56 eV under this one's, so the barrier from there is that much higher.", "HSE06": 2.69, "HISS": 2.96, "r²SCAN": 2.65}, {"member": "no added charge", "note": "It breaks Si92–Si99 and Si100–H209. It forms Si92–H209 and Si99–H209. In HSE06 the path passes a well of at least 0.43 eV, so it is more than one step, and only one of its tops was climbed. In r²SCAN the path passes a well of at least 0.40 eV, so it is more than one step, and only one of its tops was climbed. In r²SCAN another route's end, with the products placed otherwise, lies 0.17 eV under this one's, so the barrier from there is that much higher.", "HSE06": 2.57, "HISS": 2.85, "r²SCAN": 2.48, "RPBE": 2.32}, {"member": "+1", "note": "It breaks Si92–Si99 and Si100–H209. It forms Si92–H209 and Si99–H209. In HSE06 the path from the end has to climb at least 1.50 eV out of a well past the top, which is more than its barrier. So no rate is given that way. In HSE06 the path passes a well of at least 1.50 eV, so it is more than one step, and only one of its tops was climbed. In r²SCAN the path passes a well of at least 2.03 eV, which may come from a detour of the band, and only one of its tops was climbed. In r²SCAN another route's end, with the products placed otherwise, lies 0.12 eV under this one's, so the barrier from there is that much higher.", "HSE06": 2.71, "HISS": 2.76, "r²SCAN": 2.77}], "agreement": {"margin": 0.05, "all methods": {"on_each_member's_sign": {"agree": 3, "disagree": 0}, "on_each_pair's_order": {"agree": 1, "disagree": 2}}, "HISS against HSE06": {"on_each_member's_sign": {"agree": 3, "disagree": 0}, "on_each_pair's_order": {"agree": 1, "disagree": 1, "too_close_to_tell": 1}, "mean_difference": 0.2, "mean_absolute_difference_as_percent_of_the_mean_size": 7.5, "mean_absolute_difference_in_changes_between_members_as_percent_of_their_mean_size": 164.3}, "r²SCAN against HSE06": {"on_each_member's_sign": {"agree": 3, "disagree": 0}, "on_each_pair's_order": {"agree": 2, "disagree": 0, "too_close_to_tell": 1}, "mean_difference": -0.0233, "mean_absolute_difference_as_percent_of_the_mean_size": 2.4, "mean_absolute_difference_in_changes_between_members_as_percent_of_their_mean_size": 107.1}}}]}